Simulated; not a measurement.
{"formula": "Sr3P14", "space_group": "P2_1/c", "property": "orbital make-up of the electronic states", "method": {"name": "r²SCAN, with Löwdin's projections of the states", "program": "our DFT code", "known_error": "In our tests on 61 crystals, our DFT code and VASP agreed within 0.05 eV on a centre and 1 point on a share nine times in ten, but another choice of orbitals often changes a share by 10 to 60% of itself, and typically moves a centre by 0.1 eV, or by 0.3 for an early metal's d and 0.7 for a metal's p."}, "notes": ["Our DFT code projects the states on free atoms' orbitals, made orthogonal by Löwdin's method, and our own script averages over energy, so counts and shares are approximate.", "A shell's centre is the mean energy of the middle 80% of its filled states, over all its element's atoms, and its marks are the means around their 10% and 90% points. Its count includes its share of the bonds, so a formally empty shell has one too.", "Energies are from the valence-band top, and states are counted down to −17 eV. A shell may have gaps between its marks, so its centre is a mean and needn't be a level. Weight in a distant band can pull a mark far out, and the centre too.", "The shares of the highest filled and the lowest empty state are means over any states that are degenerate with them. Those within 0.3 eV can differ, since a flatter band nearby can outweigh that state.", "The rest of the states lies in shells that aren't named, such as most elements' outer s, or in no orbital, as between the atoms. Most metals' empty p shells aren't projected on, so their neighbours' counts and shares take in part of that weight.", "The empty d shell of Sr is projected on for the shares, and not for the counts.", "The d shell of Sr is wide enough to take in part of the neighbours' states, so its weight in the filled states can be too high.", "The remaining notes are on the crystal's structure and ground state.", "The gap in r²SCAN is typically 20 to 30% too narrow, by our tests."], "values": {"filled_shells": {"P 3p": {"electrons_per_atom": 3.6, "centre_eV": -3.04, "lower_mark_eV": -9.0, "upper_mark_eV": -0.5}}, "shares_within_0.3_eV_of_the_valence_band_top_percent": {"P 3p": 88, "Sr 4d": 6, "the rest": 6}, "shares_within_0.3_eV_of_the_conduction_band_bottom_percent": {"P 3p": 51, "Sr 4d": 23, "the rest": 26}, "shares_of_the_highest_filled_state_percent": {"P 3p": 89, "Sr 4d": 6, "the rest": 6}, "shares_of_the_lowest_empty_state_percent": {"P 3p": 49, "Sr 4d": 27, "the rest": 25}}, "structure": {"cell": {"a": 6.386, "b": 12.804, "c": 11.782, "beta": 122.72}, "sites": [["Sr", "2a", 0, 0, 0], ["Sr", "4e", 0.1954, 0.1578, 0.3872], ["P", "4e", 0.0273, 0.1472, 0.6461], ["P", "4e", 0.2454, 0.2273, 0.1376], ["P", "4e", 0.2526, 0.0021, 0.684], ["P", "4e", 0.2792, 0.0822, 0.859], ["P", "4e", 0.3796, 0.7079, 0.7287], ["P", "4e", 0.3888, 0.6758, 0.5485], ["P", "4e", 0.4266, 0.5516, 0.8186]], "relaxed_in": "r²SCAN", "starting_structure": "a calculated one from the Materials Project"}, "ground_state": {"method": "r²SCAN", "program": "our DFT code", "energy_above_hull_meV_per_atom": 3, "magnetic_order": "none"}, "run_times": {"this_property": ["Our DFT code, r²SCAN single point with density of states, 2 runs (34 atoms, 36 k-points, 270-point k-mesh for the density of states): 84 to 86 s each on 16 vCPUs (AMD EPYC).", "Of these, the runs added for the analysis of the shells (methods run: r²SCAN) used 22 vCPU-minutes.", "Of these, the runs added for the analysis of the band edges (methods run: r²SCAN) used 23 vCPU-minutes.", "A calculation may also rest on runs that weren't added for it."]}}